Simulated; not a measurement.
{"formula": "Cs2Mn(SeO4)2·6H2O", "space_group": "P2_1/c", "property": "band gap", "method": {"name": "HSE06, without phonons or spin–orbit coupling", "program": "dft"}, "notes": ["The least direct gap is taken within one spin.", "Excitations within a partly filled d shell can absorb light far below this gap.", "Coordinates of k are in the reciprocal axes of the conventional cell.", "The remaining notes are on the crystal's structure and ground state.", "r²SCAN+U can choose the wrong magnetic order, or give one to a crystal that really has none."], "caution": "The crystal's structure or ground state is in some doubt; see the notes after the results.", "structure": {"cell": {"a": 6.503, "b": 13.135, "c": 9.563, "beta": 106.27}, "sites": [["Cs", "4e", 0.3517, 0.1476, 0.6358], ["Mn", "2a", 0, 0, 0], ["H", "4e", 0.0141, 0.6837, 0.6546], ["H", "4e", 0.0753, 0.5983, 0.7743], ["H", "4e", 0.0956, 0.1299, 0.2397], ["H", "4e", 0.3176, 0.0979, 0.2121], ["H", "4e", 0.342, 0.5626, 0.4033], ["H", "4e", 0.3207, 0.6399, 0.5215], ["Se", "4e", 0.2597, 0.6431, 0.1002], ["O", "4e", 0.0074, 0.1113, 0.8273], ["O", "4e", 0.0402, 0.6844, 0.1372], ["O", "4e", 0.1656, 0.1123, 0.1647], ["O", "4e", 0.1997, 0.5711, 0.9538], ["O", "4e", 0.299, 0.5677, 0.4935], ["O", "4e", 0.4052, 0.5747, 0.2378], ["O", "4e", 0.4056, 0.7409, 0.0776]], "relaxed_in": "r²SCAN+U (U = 1.7 eV on Mn)", "starting_structure": "a measured one from the Crystallography Open Database"}, "values": {"band_gap_eV": 4.35, "gap_type": "indirect, but nearly direct", "valence_top_at": "zone-boundary point k = (0.5, 0, 0)", "conduction_bottom_at": "Γ", "least_direct_gap_eV": 4.37, "least_direct_gap_at": "Γ", "sizes_of_the_largest_moments_within_atomic_spheres_μB": {"Mn": 4.3}}, "ground_state": {"method": "r²SCAN+U", "program": "dft", "energy_above_hull_meV_per_atom": 0, "band_gap_eV": 3.18, "magnetic_order": "ferromagnetic", "kind_of_order_is_decided_in_this_method": false}, "notes_on_the_results": {"notes": ["Both edges belong to the majority spin.", "The remaining notes are on the crystal's structure and ground state.", "The magnetic order is undecided, since the lowest states are too close to rank with confidence."], "on_the_method": {"known_error": "We have no test on such salts of divalent manganese, and in our tests on ten ionic halides without moments, to which it gave 4 to 6 eV, HSE06 was 1.1 to 2.6 eV narrower than the measured band gap."}}, "run_times": {"this_property": ["HSE06 single point with band energies (62 atoms, 6 k-points, bands at 6 k-points, spin-polarised): 1.9 min on 16 vCPUs (AMD EPYC)."]}}